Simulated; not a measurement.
{"material": "amorphous SiO₂/largely crystalline HfO₂ with an oxide layer of 50% Ge and 50% Rb, at 3.6×10¹⁴ cations/cm²", "family": "thinner and thicker dipole layers between amorphous silica and largely crystalline hafnia", "design": {"dopant": "Rb", "codopant": "Ge", "share": 50, "cations": 4}, "added_cations_1e14_per_cm2": {"Ge": 1.81, "Rb": 1.81}, "method": "Learned potentials made this structure. NEP89 quenched the two films, and PET-MAD relaxed them, and then, with every mass set to 25 u, melted the middle of the stack at 5000 K, held it at 3200 K for 4.5 ps, cooled it to 1400 K in 9 ps and then to 100 K, and relaxed it. r²SCAN at 500 eV (PAW, Γ point, dipole correction) then relaxed it for up to 12 steps, towards 0.12 eV/Å. Atoms tagged 0 stayed where the potentials put them, and those tagged 2 moved as one body. The undoped stacks' and crystalline oxides' values were calculated beforehand in the DFT code, with the same PAW files. A threshold shift is the vacuum step of a blank, which is the same stack with a layer of HfO₂, less this stack's. The blank's layer has as many cations as this one. What HSE06 adds to the blank is taken from a blank with eight. No cell was tested for whether bonds still join the silica to the hafnia.", "check_against_measurements": "At this dose the method failed its check. With La, Al and Y, mean shifts from the blank were 0.165 V off, where predicting no shift gives 0.166, though the three came out in the measured order. From the stack with no layer, which wasn't the check's zero, they were 0.05 V off. The measured values were interpolated or scaled from other doses, and the other elements and quantities are unchecked at this one. No measured shift was compared for Ge. No measured shift was compared for Rb.", "limits": "There is no silicon channel, gate metal or fixed charge, and the layer was put at the interface by hand. The potentials have no explicit long-range electrostatics. PET-MAD's energies favour large dipoles more than r²SCAN's do, so it probably exaggerates differences between layers. The slab's free faces can set its gap. The melt's height is fixed by an assumed volume for each oxide, which the added thickness mostly repeats.", "note": "This is one small glass. Its step scatters from glass to glass by 0.6 to 1.2 V, depending on the layer, so only the mean of many is a prediction. A state's shares are as the DFT code divides it among the atoms, and another division would give other shares.", "zero_of_the_shifts": "The blank only adds HfO₂ to HfO₂, which should shift nothing, yet its vacuum step lies 0.21 ± 0.05 V from that of the stack with no layer, for an unknown cause. So the zero of these shifts is unsure by about that much, and those from the blank were mostly more negative than the measured ones.", "threshold_shift_of_all_cells_V": {"mean": -0.811, "standard_error": 0.086, "cells": 125, "mean_from_the_stack_with_no_layer": -0.596}, "r2SCAN": {"vacuum_step_hafnia_less_silica_eV": -1.42, "slab_gap_eV": 3.878, "highest_filled_state_shares": {"Si": 0.04, "O": 0.93, "Hf": 0.0, "Rb": 0.03, "Ge": 0.0}, "lowest_empty_state_shares": {"Si": 0.0, "O": 0.39, "Hf": 0.61, "Rb": 0.0, "Ge": 0.0}, "threshold_shift_V": -0.405, "largest_force_left_eV_per_angstrom": 0.082, "dopants": {"Ge": {"effective_coordination_number": 4.22, "oxygen_bond_angstrom": 1.776, "share_of_its_oxygens_on_Si": 0.44, "share_of_its_oxygens_on_Hf": 0.56}, "Rb": {"effective_coordination_number": 6.28, "oxygen_bond_angstrom": 3.0, "share_of_its_oxygens_on_Si": 1.0, "share_of_its_oxygens_on_Hf": 0.0}}, "Si_O_Si_bridges": 43, "oxygens_on_one_Si": 10, "O_O_bonds": 0}, "structure_from_the_learned_potentials": {"cell_angstrom": [10.5, 10.5, 28.0], "elements": "Si O Si O O O O O O Si O O Si O O O Si O O O Si O O O Si O O O O O Si O Si Si Si Si Si Si O O O O O Si Si O O O Si O O Si O Si Si O O Si O Si O O O O Si O O O O O Si O O Hf O O O O O O O O Hf Hf O Hf O O Hf O O O O O O O O O Hf Hf Hf Hf Hf Hf Hf O Hf O O O O O Hf Hf Hf Hf O O O Hf O O O Hf O O O Hf O O O O O Hf Hf O O O O Hf O Hf O O Rb Rb O O O O O Ge Ge", "tags": "001010011000010001111111000001010000111000110110110101100110010001101110211221221112112121212112221212111221111211212211222211222212122112121221111111111", "positions_angstrom": [[4.132, 8.754, 5.996], [2.688, 8.373, 5.295], [10.241, 9.202, 12.185], [7.721, 10.191, 6.358], [8.763, 8.499, 11.993], [3.812, 10.216, 6.604], [1.936, 1.716, 6.115], [4.327, 2.633, 10.366], [5.515, 7.976, 10.808], [5.612, 3.394, 6.708], [0.353, 2.418, 8.205], [10.269, 0.332, 6.711], [8.254, 7.881, 8.532], [9.803, 2.443, 10.388], [8.756, 3.938, 7.967], [3.432, 5.638, 8.415], [9.342, 2.672, 8.798], [1.962, 1.387, 10.629], [1.494, 5.57, 12.728], [6.081, 0.47, 15.375], [4.171, 8.937, 10.794], [5.323, 5.166, 10.497], [4.721, 2.659, 16.39], [1.488, 6.191, 10.108], [0.407, 1.832, 6.666], [3.043, 1.366, 8.384], [9.001, 9.326, 8.515], [4.945, 4.82, 6.285], [0.233, 7.231, 5.616], [0.833, 8.047, 11.834], [9.237, 6.753, 6.054], [3.196, 8.091, 9.845], [8.638, 3.799, 6.34], [2.546, 6.866, 9.04], [3.883, 5.871, 6.86], [1.753, 7.31, 6.142], [0.798, 6.444, 11.561], [4.011, 3.953, 15.642], [1.461, 1.617, 15.256], [9.83, 2.774, 5.839], [2.514, 5.866, 5.964], [5.71, 3.415, 8.313], [0.54, 1.902, 12.644], [0.34, 2.109, 14.23], [7.04, 8.724, 6.138], [3.035, 4.102, 14.333], [10.382, 9.758, 13.655], [8.46, 1.379, 8.32], [5.647, 3.581, 9.965], [10.297, 10.43, 11.097], [4.424, 7.41, 6.884], [8.393, 7.02, 11.462], [5.634, 8.903, 5.334], [5.55, 6.438, 11.48], [0.426, 1.445, 11.124], [9.16, 6.843, 7.677], [8.917, 5.226, 5.627], [3.425, 1.365, 9.941], [7.984, 7.208, 9.923], [3.354, 1.25, 6.816], [6.888, 8.104, 7.66], [9.691, 6.041, 11.586], [7.098, 3.296, 6.043], [4.581, 2.198, 6.304], [8.854, 0.055, 7.47], [4.3, 10.473, 10.244], [4.421, 6.487, 12.66], [1.863, 7.658, 7.761], [7.078, 6.345, 12.13], [6.969, 3.062, 10.635], [1.54, 4.813, 14.177], [8.114, 7.74, 5.392], [9.17, 1.631, 22.651], [6.475, 1.502, 17.003], [7.876, 5.212, 19.017], [6.361, 1.629, 22.701], [9.171, 5.134, 22.649], [8.327, 8.589, 18.969], [1.431, 3.38, 20.89], [3.926, 8.63, 22.652], [5.786, 7.293, 17.441], [2.669, 1.636, 18.785], [1.77, 8.477, 16.267], [10.465, 10.378, 22.278], [7.473, 3.398, 17.052], [4.002, 3.331, 18.517], [3.921, 1.636, 22.647], [2.864, 4.051, 16.866], [7.798, 1.631, 21.178], [2.845, 10.067, 16.933], [3.962, 6.879, 20.692], [0.507, 10.345, 18.564], [9.176, 8.632, 22.652], [0.302, 3.746, 14.262], [5.256, 8.25, 14.677], [3.918, 5.134, 22.653], [6.36, 5.129, 22.703], [3.956, 3.387, 20.692], [6.607, 5.396, 17.055], [5.215, 6.88, 22.278], [6.441, 9.108, 15.946], [2.549, 5.132, 21.176], [8.955, 3.414, 18.496], [9.19, 6.791, 18.405], [4.215, 6.838, 18.59], [6.681, 3.381, 20.889], [10.468, 6.88, 22.274], [9.364, 1.483, 14.632], [8.247, 6.458, 16.724], [8.038, 1.606, 19.053], [8.135, 8.988, 14.911], [9.207, 3.379, 20.695], [1.483, 5.533, 17.398], [1.296, 1.064, 17.198], [7.798, 5.131, 21.178], [4.056, 10.436, 18.57], [9.21, 10.379, 20.694], [1.111, 5.131, 22.699], [8.245, 0.244, 16.763], [9.114, 10.39, 18.561], [1.11, 1.63, 22.705], [6.367, 8.632, 22.704], [6.684, 10.38, 20.886], [5.21, 3.381, 22.276], [5.216, 4.939, 18.49], [2.478, 8.072, 14.496], [6.686, 6.882, 20.891], [5.218, 10.379, 22.276], [1.434, 10.381, 20.89], [3.96, 10.377, 20.695], [3.321, 8.625, 19.125], [9.21, 6.882, 20.692], [10.337, 4.985, 18.386], [2.553, 8.632, 21.178], [2.547, 1.631, 21.179], [0.458, 7.386, 17.541], [2.728, 5.192, 19.08], [1.437, 6.882, 20.884], [2.957, 6.974, 17.076], [10.461, 3.379, 22.278], [5.247, 1.764, 18.693], [7.802, 8.631, 21.179], [1.117, 8.629, 22.701], [0.226, 9.868, 16.163], [8.089, 3.789, 13.017], [7.161, 0.418, 11.163], [1.215, 5.78, 15.421], [5.788, 10.023, 17.735], [3.725, 9.139, 12.331], [5.244, 5.006, 15.587], [10.348, 2.342, 17.629], [3.954, 7.938, 13.602], [9.336, 10.233, 15.095]]}, "structure_after_r2SCAN": {"cell_angstrom": [10.5, 10.5, 28.0], "elements": "Si O Si O O O O O O Si O O Si O O O Si O O O Si O O O Si O O O O O Si O Si Si Si Si Si Si O O O O O Si Si O O O Si O O Si O Si Si O O Si O Si O O O O Si O O O O O Si O O Hf O O O O O O O O Hf Hf O Hf O O Hf O O O O O O O O O Hf Hf Hf Hf Hf Hf Hf O Hf O O O O O Hf Hf Hf Hf O O O Hf O O O Hf O O O Hf O O O O O Hf Hf O O O O Hf O Hf O O Rb Rb O O O O O Ge Ge", "tags": "001010011000010001111111000001010000111000110110110101100110010001101110211221221112112121212112221212111221111211212211222211222212122112121221111111111", "positions_angstrom": [[4.132, 8.754, 5.996], [2.688, 8.373, 5.295], [10.248, 9.278, 12.183], [7.721, 10.191, 6.358], [8.773, 8.558, 12.01], [3.812, 10.216, 6.604], [1.936, 1.716, 6.115], [4.347, 2.646, 10.362], [5.538, 7.998, 10.788], [5.612, 3.394, 6.708], [0.353, 2.418, 8.205], [10.269, 0.332, 6.711], [8.254, 7.881, 8.532], [9.82, 2.486, 10.381], [8.756, 3.938, 7.967], [3.432, 5.638, 8.415], [9.342, 2.672, 8.798], [1.986, 1.384, 10.616], [1.573, 5.731, 12.718], [6.152, 0.689, 15.354], [4.192, 8.955, 10.756], [5.345, 5.182, 10.526], [4.811, 2.886, 16.352], [1.47, 6.223, 10.096], [0.407, 1.832, 6.666], [3.043, 1.366, 8.384], [9.001, 9.326, 8.515], [4.945, 4.82, 6.285], [0.233, 7.231, 5.616], [0.841, 8.14, 11.786], [9.237, 6.753, 6.054], [3.222, 8.085, 9.828], [8.638, 3.799, 6.34], [2.546, 6.866, 9.04], [3.883, 5.871, 6.86], [1.753, 7.31, 6.142], [0.813, 6.534, 11.551], [4.085, 4.173, 15.617], [1.545, 1.832, 15.214], [9.83, 2.774, 5.839], [2.514, 5.866, 5.964], [5.71, 3.415, 8.313], [0.62, 1.993, 12.608], [0.413, 2.271, 14.179], [7.04, 8.724, 6.138], [3.1, 4.266, 14.315], [10.423, 9.834, 13.648], [8.46, 1.379, 8.32], [5.661, 3.602, 9.961], [10.28, 10.503, 11.096], [4.424, 7.41, 6.884], [8.411, 7.076, 11.48], [5.634, 8.903, 5.334], [5.572, 6.477, 11.49], [0.454, 1.494, 11.107], [9.16, 6.843, 7.677], [8.917, 5.226, 5.627], [3.447, 1.375, 9.932], [8.005, 7.234, 9.936], [3.354, 1.25, 6.816], [6.888, 8.104, 7.66], [9.715, 6.109, 11.611], [7.098, 3.296, 6.043], [4.581, 2.198, 6.304], [8.854, 0.055, 7.47], [4.326, 10.483, 10.188], [4.464, 6.572, 12.687], [1.863, 7.658, 7.761], [7.1, 6.395, 12.143], [7.003, 3.082, 10.589], [1.602, 4.961, 14.15], [8.114, 7.74, 5.392], [9.276, 1.908, 22.622], [6.558, 1.74, 16.959], [7.957, 5.481, 18.978], [6.467, 1.906, 22.672], [9.277, 5.41, 22.619], [8.415, 8.852, 18.939], [1.537, 3.657, 20.86], [4.032, 8.906, 22.623], [5.839, 7.553, 17.386], [2.766, 1.906, 18.754], [1.85, 8.734, 16.25], [10.571, 10.655, 22.248], [7.567, 3.657, 17.01], [4.109, 3.594, 18.5], [4.027, 1.913, 22.618], [2.963, 4.29, 16.857], [7.905, 1.908, 21.149], [2.931, 10.323, 16.908], [4.068, 7.156, 20.663], [0.589, 10.617, 18.523], [9.283, 8.909, 22.622], [0.356, 3.903, 14.165], [5.34, 8.464, 14.599], [4.024, 5.41, 22.623], [6.466, 5.406, 22.673], [4.062, 3.664, 20.663], [6.69, 5.644, 17.023], [5.321, 7.157, 22.249], [6.476, 9.316, 15.926], [2.656, 5.408, 21.147], [9.044, 3.676, 18.455], [9.271, 7.053, 18.366], [4.286, 7.099, 18.556], [6.787, 3.657, 20.859], [10.574, 7.157, 22.244], [9.442, 1.642, 14.57], [8.311, 6.737, 16.698], [8.139, 1.884, 19.028], [8.186, 9.186, 14.936], [9.313, 3.656, 20.665], [1.564, 5.775, 17.376], [1.387, 1.329, 17.168], [7.904, 5.408, 21.148], [4.141, 10.708, 18.541], [9.316, 10.656, 20.665], [1.218, 5.408, 22.67], [8.348, 0.507, 16.742], [9.193, 10.655, 18.54], [1.217, 1.906, 22.676], [6.474, 8.909, 22.674], [6.791, 10.656, 20.857], [5.317, 3.658, 22.246], [5.308, 5.208, 18.46], [2.551, 8.214, 14.503], [6.792, 7.158, 20.862], [5.324, 10.656, 22.247], [1.54, 10.658, 20.86], [4.067, 10.654, 20.666], [3.414, 8.895, 19.089], [9.317, 7.159, 20.662], [10.415, 5.253, 18.372], [2.66, 8.908, 21.149], [2.653, 1.908, 21.149], [0.534, 7.625, 17.484], [2.82, 5.461, 19.052], [1.543, 7.159, 20.855], [3.022, 7.221, 17.054], [10.567, 3.656, 22.249], [5.348, 2.031, 18.668], [7.909, 8.908, 21.15], [1.224, 8.906, 22.672], [0.321, 10.117, 16.129], [8.133, 3.801, 12.945], [7.203, 0.411, 10.987], [1.268, 5.899, 15.41], [5.869, 10.287, 17.707], [3.736, 9.198, 12.281], [5.297, 5.25, 15.57], [10.458, 2.632, 17.582], [4.013, 8.057, 13.588], [9.41, 10.411, 15.077]]}, "run_times": ["melt and quench of 2 cells with the learned potential PET-MAD, 64 runs (153 atoms): 1,929 to 5,661 s each on 4 vCPUs (AMD EPYC, Intel Xeon).", "r²SCAN relaxation, 128 runs (153 atoms): 96 to 841 s each on 16 vCPUs (AMD EPYC, Intel Xeon).", "HSE06 single point, 4 runs (153 atoms): 446 to 728 s each on 16 vCPUs (AMD EPYC, Intel Xeon)."]}